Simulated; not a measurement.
{"formula": "SrAuO2", "space_group": "C2/m", "property": "lattice thermal conductivity", "of": {"temperature_K": 600}, "method": {"name": "the phonons' Boltzmann equation with three-phonon, four-phonon and isotope scattering, and wave-like tunnelling between branches, on forces from r²SCAN", "program": "The DFT code, phono3py 4.13 and FourPhonon 1.3, with our own scripts for the force constants", "known_error": "In our test of r²SCAN near 300 K on 7 crystals with such strongly damped phonons, it was typically a factor of 1.4 from the measured value, and mostly too low."}, "notes": ["The crystal is taken as perfectly ordered, and any mixing of its elements on one kind of site, as in a solid solution, would usually lower the conductivity, and greatly if their masses differ widely.", "The conductivity is a mean over directions, for the perfect lattice as it is at 0 K, whether or not that survives to this temperature.", "The force constants were fitted to the forces in 178 randomly displaced supercells, with Born charges found by perturbation theory with r²SCAN.", "The strongest bonds set the cubic forces' share, which says little of a loosely held atom.", "The carriers' medians are weighted by the heat that each mode carries, and that of the free path needn't be the product of the other two. These medians follow whichever modes still carry the heat, so more scattering can raise them.", "Branches are counted from the lowest at each wavevector.", "The phonons' mesh has 1,350 wavevectors, and a listed mode's share of the heat is that of all its equivalent wavevectors together. The modes nearest Γ also stand for the longer waves that the mesh misses, so their shares, and those of the lowest frequencies, depend on the mesh. The four-phonon rates are sampled at random, so the lifetime and share of a mode that is scattered mostly that way can be far off.", "Tunnelling between branches is in the conductivity, and is left out of the shares of the heat and of the medians.", "An element's sites are numbered in the order in which the structure lists them.", "Wavevectors q are in the reciprocal axes of the conventional cell.", "The values leave out spin–orbit coupling.", "The remaining notes are on the crystal's structure and ground state.", "In our tests on compounds of Rh, Ir, Pd, Pt or Au with oxygen or a halogen, the gap in r²SCAN was typically 30 to 50% narrower than HSE06's, which may itself be too wide."], "caution": "Some of these results are doubtful; see the notes after them.", "values": {"conductivity_W_per_m_K": 3.0, "conductivity_by_axis_W_per_m_K": {"a": 4.2, "b": 2.3, "c": 2.4}, "isotopically_pure_conductivity_W_per_m_K": 3.0, "conductivity_in_100_nm_grains_W_per_m_K": 2.4, "conductivity_by_axis_within_one_100_nm_grain_W_per_m_K": {"a": 3.4, "b": 1.8, "c": 1.9}, "frequency_below_which_heat_is_carried_in_100_nm_grains_cm-1": {"50%": 64, "90%": 365}, "percent_of_heat_by_the_lowest_three_branches_in_100_nm_grains": 56, "lattice_thermal_diffusivity_mm2_per_s": 1.2, "isochoric_heat_capacity_MJ_per_m3_K": 2.5, "heat_carriers": {"median_free_path_nm": 12, "median_speed_km_per_s": 1.9, "median_lifetime_ps": 6.6, "percent_of_heat_capacity_that_carries_half_the_heat": 1.9}, "frequency_below_which_heat_is_carried_cm-1": {"50%": 51, "90%": 182}, "percent_of_heat_by_frequency_cm-1": {"0 to 50": 49, "50 to 100": 27, "100 to 150": 11, "150 to 200": 4, "200 to 250": 0, "250 to 300": 0, "300 to 350": 0, "350 to 400": 2, "400 to 450": 2, "over 450": 4}, "percent_of_heat_by_branch": {"1": 21, "2": 22, "3": 22, "4": 6, "5": 2, "6": 3, "7 to 24": 25}, "modes_that_carry_the_most_heat": [{"branch": 3, "at": "q = (1/9, 0, 0)", "equivalent_wavevectors": 2, "frequency_cm-1": 23, "speed_km_per_s": 4.4, "lifetime_ps": 45, "percent_of_heat": 2.4}, {"branch": 3, "at": "q = (0, 0, 1/15)", "equivalent_wavevectors": 2, "frequency_cm-1": 24, "speed_km_per_s": 3.6, "lifetime_ps": 46, "percent_of_heat": 2.0}, {"branch": 1, "at": "q = (1/9, 0, 0)", "equivalent_wavevectors": 2, "frequency_cm-1": 9, "speed_km_per_s": 1.9, "lifetime_ps": 190, "percent_of_heat": 1.8}, {"branch": 3, "at": "q = (1/9, 1/5, 0)", "equivalent_wavevectors": 4, "frequency_cm-1": 36, "speed_km_per_s": 4.0, "lifetime_ps": 17, "percent_of_heat": 1.6}, {"branch": 3, "at": "q = (0, 1/5, 1/15)", "equivalent_wavevectors": 4, "frequency_cm-1": 34, "speed_km_per_s": 3.7, "lifetime_ps": 15, "percent_of_heat": 1.3}, {"branch": 3, "at": "q = (0, 1/5, 0)", "equivalent_wavevectors": 2, "frequency_cm-1": 31, "speed_km_per_s": 4.3, "lifetime_ps": 17, "percent_of_heat": 1.2}, {"branch": 1, "at": "q = (0, 0, 1/15)", "equivalent_wavevectors": 2, "frequency_cm-1": 9, "speed_km_per_s": 1.7, "lifetime_ps": 130, "percent_of_heat": 1.2}, {"branch": 2, "at": "q = (0, 1/5, 0)", "equivalent_wavevectors": 2, "frequency_cm-1": 13, "speed_km_per_s": 1.9, "lifetime_ps": 78, "percent_of_heat": 1.2}], "heat_capacity_weighted_anharmonic_linewidth_percent_of_frequency": 5.2, "cubic_forces_at_classical_thermal_displacements_percent_of_harmonic": 26, "four_phonon_percent_of_heat_carrying_phonons_scattering": 15, "tunnelling_percent_of_conductivity": 8}, "structure": {"cell": {"a": 7.088, "b": 9.851, "c": 3.624, "beta": 89.94}, "sites": [["Sr", "4e", 0.25, 0.25, 0], ["Au", "2c", 0, 0, 0.5], ["Au", "2d", 0, 0.5, 0.5], ["O", "4h", 0, 0.2058, 0.5], ["O", "4i", 0.2508, 0, 0.7725]], "relaxed_in": "r²SCAN", "starting_structure": "a calculated one from the Materials Project"}, "ground_state": {"method": "r²SCAN", "program": "dft", "energy_above_hull_meV_per_atom": 49, "magnetic_order": "none"}, "notes_on_the_results": {"notes": ["The conductivity would be 19% higher without four-phonon scattering, and 1% lower in the relaxation-time approximation.", "Our own correction for the longest sound waves, which phono3py's mesh samples poorly, gives 9% of the conductivity.", "The grains' walls are taken to scatter every phonon. The conductivity in grains includes 0.25 W/(m K) of tunnelling, which was calculated again with the walls' scattering added to the modes' widths. The values by axis within one grain include tunnelling.", "Tunnelling isn't calculated again for the mean values without four-phonon scattering and with one isotope of each element, but is held at 0.24 W/(m K).", "By the fitted force constants, the lowest optical mode at Γ is 62 cm⁻¹, with 51% of its kinetic energy on Sr and 44% on Au (42% on Au2); and the lowest mode of the waves that double the cell, at q = (1/2, 1/2, 0), is 43 cm⁻¹, moving the atoms mostly along c, with 85% of its kinetic energy on Au (85% on Au2). A mode can be low because its atoms are heavy, so these shares needn't show which atom is held most loosely.", "At 600 K its phonons are strongly damped. Heat then also shifts their frequencies, which is left out, and can change the value by a third or more.", "A separate calculation of its harmonic spectrum, by frozen waves, found no imaginary mode at its own wavevectors."]}, "run_times": {"this_property": ["Drawing of randomly displaced supercells: 2 s on 4 vCPUs (AMD EPYC).", "r²SCAN single point, 104 runs: from 13 s (24 atoms, 15 k-points) to 33 s (40 atoms, 10 k-points) on 4 vCPUs (AMD EPYC), summing to 38 min.", "r²SCAN single point, 78 runs: from 8 s (32 atoms, 18 k-points) to 25 s (40 atoms, 32 k-points) on 16 vCPUs, summing to 16 min.", "r²SCAN DFPT permittivity and Born charges with their ground state (8 atoms, 120 k-points, 360-point k-mesh for the density and further k-points of its own for the field's response): 71 s on 4 vCPUs (Intel Xeon 6975P-C).", "phono3py and FourPhonon, phonon Boltzmann transport with three-phonon scattering and randomly sampled four-phonon processes, after a fit of force constants to given forces (8 atoms, 1,350 three-phonon q-points): 6.3 min on 16 vCPUs (AMD EPYC).", "Together these used 8.4 vCPU-hours."]}}